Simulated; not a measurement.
{"formula": "Lu2Sn2O7", "space_group": "Fd-3m", "property": "barrier to an ion's migration", "of": {"ion": "Lu", "charge": 3, "mechanism": "vacancy", "path": "the easiest"}, "method": {"name": "r²SCAN in a supercell, on paths from nudged elastic bands in the learned potential PET-MAD", "program": "The DFT code, with UPET 0.3.1 and ASE 3.30 for the paths"}, "notes": ["The barrier is the least energy, above the lowest form of one isolated vacancy, at which the hops that were found join into an endless path. The energy to make the vacancy, its binding to other defects, and zero-point motion are left out.", "The potential's own values and the size corrections come from structures that the learned potential PET-MAD relaxed and DFT didn't. The potential was trained on r²SCAN, and has no notion of charge.", "Each energy has its own size correction, for the strain between the defect and its periodic copies, which the potential finds in a cell of 176 atoms. By a sum over point charges, the charge's interaction with its copies makes the barrier too high by about 0.9 eV divided by the static permittivity, which wasn't calculated.", "The search follows a limited number of forms and hops, and can miss a lower path.", "Fixed settings of the search for hops, unless a run says otherwise: BFGS relaxes the defect's forms to 0.015 eV/Å or for 150 steps, whichever comes first. A band starts with 5 to 9 images between its ends, and has springs of 1 eV/Å² and the improved tangent. FIRE moves it to 0.3 eV/Å or for 25 steps, and then, with its top image climbing and looser limits for the others, to 0.04 eV/Å or for 80 steps. A band that passes a resting place is split there. A top image that hasn't settled is then moved on its own, by BFGS. A hop is given up if its ends relax to other places, if over 0.12 eV/Å is left on its top image, or if an atom jumps over 2.2 Å between images. In a larger cell BFGS relaxes each form and saddle to 0.01 eV/Å or for 110 steps, with a saddle kept from moving along its band. Any band still running 120 minutes into the search is stopped, and so is any relaxation at 180 minutes.", "Fixed settings of DFT's correction of a hop: it takes up to 10 quasi-Newton steps, which start from the potential's force constants and move no atom over 0.2 Å. They end once the next is predicted to change the energy by under 0.02 eV, or 0.06 after the last that is allowed, and that change is added. A saddle whose first forces reach 0.15 eV/Å (rms) is also tested by a step off it, if any step is left.", "The values leave out spin–orbit coupling.", "The remaining notes are on the crystal's structure and ground state.", "The gap in r²SCAN is typically 20 to 30% too narrow, by our tests."], "structure": {"origin_choice": 2, "cell": {"a": 10.3}, "sites": [["Lu", "16c", 0, 0, 0], ["Sn", "16d", 0.5, 0.5, 0.5], ["O", "8a", 0.125, 0.125, 0.125], ["O", "48f", 0.4098, 0.125, 0.125]], "relaxed_in": "r²SCAN", "starting_structure": "a calculated one from the Materials Project"}, "values": {"barrier_eV": 2.61, "path_crosses_the_crystal": "in all three directions", "hops_calculated_in_DFT": [{"between": "two Lu sites", "length_Å": 3.64, "direction": "along ⟨110⟩", "saddle_above_the_lowest_form_eV": 2.61}], "neighbours_of_the_moving_ion": {"at_the_limiting_saddle": "4 O at 2.05 to 2.22 Å, 2 more O at 2.70 Å and 3 Sn at 2.90 to 3.29 Å", "nearest_other_atom_there": "O at 2.98 Å", "nearest_O_there_had_they_not_moved": "1.66 to 2.28 Å", "nearest_O_when_it_is_on_its_lattice_site": "8 at 2.23 to 2.45 Å"}, "size_correction_in_the_barrier_eV": -0.06, "by_the_learned_potential_alone": {"barrier_eV": 2.7, "energies_along_the_limiting_hop_without_size_correction_eV": [0.0, 0.4, 1.76, 2.52, 2.76, 2.48, 1.58, 0.3, 0.0], "limiting_hop_bows_by_Å": 0.9}}, "ground_state": {"method": "r²SCAN", "program": "dft", "energy_above_hull_meV_per_atom": 0, "magnetic_order": "none"}, "notes_on_the_results": {"notes": ["The supercell has 88 atoms and repeats every 10.3 Å, with the crystal's lattice held. The vacancy is made by removing Lu³⁺, against a uniform background charge, so no polaron goes with it. A real vacancy may take a lower charge than that.", "For the vacancy, DFT's energy is that of a structure which the potential relaxed and DFT didn't, since DFT's forces on it were already small.", "On the potential's vacancy and saddle, r²SCAN found forces of 0.08 eV/Å (rms). Relaxing the saddle in r²SCAN moved atoms by up to 0.11 Å. That took 1 step for the saddle.", "In the supercell the potential has 2.76 eV for the saddle that limits its own easiest path, and on the same structures, with no atom moved, a second potential, PET-OMat, has 2.65 eV."]}, "run_times": {"this_property": ["The learned potential PET-MAD, relaxations and nudged elastic bands for a vacancy's hops (87 atoms, at least 1 path, minima and saddles relaxed again with 175 atoms): 2.6 min on 16 vCPUs (AMD EPYC).", "The learned potential PET-MAD, finite-difference Hessian to precondition DFT's steps, 2 runs (87 atoms): 1.9 min each on 4 vCPUs (AMD EPYC).", "r²SCAN single point, 3 runs (87 atoms, 1 k-point, charged cell): 21 to 22 s each on 4 vCPUs (AMD EPYC), summing to 64 s.", "Together these used 61 vCPU-minutes."]}}